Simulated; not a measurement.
{"formula": "LiBiBr4", "space_group": "C2/m", "property": "refractive index and optical absorption", "method": {"name": "r²SCAN+rVV10 by independent particles, moved to HSE06's gap, without excitons, local fields, phonons or spin–orbit coupling", "program": "dft", "known_error": "In our tests on 54 crystals with direct gaps over 1.2 eV, it missed the refractive index measured below the gap by 3% on average, while Abbe numbers were about a quarter too high, and absorption near the edge was often only half the measured."}, "notes": ["Local fields would lower the index and the absorption most for light polarised perpendicular to its layers. In our tests on four layered semiconductors, that index less the one within the layers was 0.2 to 0.6 too high, so a large birefringence may be half the real one, and a small one many times too small or of the wrong sign. If p, d or f levels of Bi form a band edge, spin–orbit coupling mixes them, which can shrink the spread between polarisations.", "The onsets share the error of HSE06's gap. In our tests on 56 compounds of Tl, Pb or Bi, HSE06 without spin–orbit coupling missed the measured gap by 0.5 eV on average, and was usually too wide.", "Coordinates of k are in the reciprocal axes of the conventional cell.", "The remaining notes are on the crystal's structure and ground state.", "Without spin–orbit coupling, the gap in r²SCAN+rVV10 of a compound of Pb, Bi or Po can be far wider than the real one, as it is in PbTe and Bi₂Te₃.", "With spin–orbit coupling a gap in r²SCAN+rVV10 is usually too narrow, so it needn't be nearer the real one than the gap without."], "caution": "Some of these results are doubtful; see the notes after them.", "structure": {"cell": {"a": 14.444, "b": 4.063, "c": 6.964, "beta": 118.73}, "sites": [["Li", "2a", 0, 0, 0], ["Bi", "2d", 0, 0.5, 0.5], ["Br", "4i", 0.1321, 0, 0.8047], ["Br", "4i", 0.3809, 0, 0.7241]], "relaxed_in": "r²SCAN+rVV10", "starting_structure": "a calculated one from the Alexandria database"}, "values": {"refractive_index_at_long_wavelengths": 2.2, "electronic_permittivity": 4.86, "refractive_index_at_589_nm": 2.33, "refractive_index_at_589_nm_by_polarisation": {"at 41° from a": 2.27, "along b": 2.33, "at 12° from c": 2.39}, "birefringence_at_long_wavelengths": 0.099, "birefringence_at_589_nm": 0.12, "abbe_number": 12, "onset_of_direct_absorption_at_1_per_μm_eV": 3.28, "onset_above_band_gap_eV": 0.26, "onset_of_direct_absorption_at_10_per_μm_eV": 3.77, "direct_absorption_at_589_nm_per_μm": 0, "efficiency_of_an_ideal_solar_cell_0.5_μm_thick_by_direct_absorption_percent": 2.3}, "ground_state": {"method": "r²SCAN+rVV10", "program": "dft", "energy_above_hull_meV_per_atom": 17, "magnetic_order": "none"}, "notes_on_the_results": {"notes": ["Every transition is moved up by 0.43 eV, which makes the least direct gap 3.17 eV, as in HSE06. The band gap in HSE06 is 3.02 eV, and without phonons nothing is absorbed between the two.", "The transition across r²SCAN+rVV10's least direct gap, at the zone-boundary point k = (0, 0, 0.5), is allowed: its Kane energy 2|p|²/m is 1.09 eV, as a mean over polarisations.", "Some polarisation reaches 1 per μm at 3.19 eV, and at 3.55 eV all of them do, a spread of 0.36 eV. The first polarisation lies nearly perpendicular to the ab plane and the last along b, 90° apart.", "Up to 10 eV, the mean ε₂, smoothed by 0.1 eV, has a peak of 16 at 5.0 eV.", "Sunlight (AM1.5G) offers 1.8 mA/cm² above the band gap of 3.02 eV, of which a film 500 nm thick on a mirror, with no reflection at its front, absorbs 0.9 by direct transitions. With only the radiative loss of a perfect absorber with that gap, a film's efficiency would be 2.3%.", "Spin–orbit coupling, which is left out, narrows the least direct gap by 0.74 eV, and may move the onsets by as much. The Abbe number would be lower, with the edge so near to blue light. A solar cell's efficiency could be far from this one."]}, "run_times": {"this_property": ["HSE06 single point with band energies (6 atoms, 48 k-points, bands at 5 k-points): 12 s on 16 vCPUs (Intel Xeon).", "r²SCAN+rVV10 single point with independent-particle optics (6 atoms, 96 k-points, 48-point k-mesh for the optics, 56 bands, k·p interpolation between the k-points): 56 s on 4 vCPUs (Intel Xeon).", "r²SCAN+rVV10 single point with independent-particle optics (6 atoms, 96 k-points, 1 k-point for the optics, 14 empty bands): 29 s on 4 vCPUs (Intel Xeon).", "Together these used 8.9 vCPU-minutes."]}}